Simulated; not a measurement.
{"formula": "Li2CO3", "space_group": "C2/c", "property": "the electronic and static permittivities, Born charges and optical vibrations at Γ", "method": {"name": "the dielectric response, starting from the crystal as relaxed in PBEsol", "program": "our DFT code", "run_in": "PBEsol", "as_run": ["Our DFT code calculated the response to a field and the vibrations at Γ by perturbation theory in PBEsol, for the relaxed crystal."], "by_quantity": ["birefringence: PBEsol, of the electrons alone, at long wavelengths; in size", "refractive index: PBEsol, of the electrons alone, at long wavelengths"], "in_general": "Perturbation theory gives the electronic permittivity and, except in most magnets, the Born charges. Where it can't take the ground state's functional, another stands in. Harmonic vibrations give the ions' part. Against measurements, r²SCAN's electronic permittivity was typically 5% off (HSE06's 2%), at worst 31% high or 66% low, and the top frequency 3%. Across 120 crystals, r²SCAN's static permittivity was typically 4% off below 20, and 21% above. Our DFT code gives the electrons' response and force constants. A repeat uses VASP. Our own scripts take slopes where runs give only forces or Berry phases, impose symmetry and sum rules, find the modes, and apply Gonze and Lee's formulas."}, "notes": ["Our DFT code calculated the response to a field and the vibrations at Γ by perturbation theory in PBEsol, for the relaxed crystal."], "structure": {"cell": {"a": 8.327, "b": 4.98, "c": 6.164, "beta": 114.28}, "sites": [["Li", "8f", 0.1972, 0.0515, 0.3367], ["C", "4e", 0, 0.565, 0.25], ["O", "4e", 0, 0.8214, 0.25], ["O", "8f", 0.1471, 0.4343, 0.3135]], "relaxed_in": "PBEsol", "starting_structure": "a measured one from the Crystallography Open Database"}, "values": {"electronic_permittivity": 2.44, "static_permittivity": 5.5, "refractive_index": 1.562, "birefringence": 0.156, "lowest_optical_vibration_at_Γ_in_cm⁻¹": 93, "highest_vibration_at_Γ_without_the_longitudinal_shift_in_cm⁻¹": 1474, "highest_vibration_at_Γ_with_the_longitudinal_shift_in_cm⁻¹": 1601}, "notes_on_the_results": {"notes": ["Electronic permittivity ε∞, with the ions held: 2.59 along b, and from 2.12 to 2.60 in the plane of a and c, with a mean of 2.44. Well below the gap and above the vibrations, the mean gives a refractive index of 1.562, and the birefringence is 0.156.", "Born charges in e, as means over directions: Li +1.06, C +2.04 (principal values +0.41, +2.81 and +2.89), O1 −1.36 (principal values −2.27, −1.12 and −0.67), O2 −1.40 (principal values −2.34, −1.02 and −0.84).", "Static permittivity, with the ions free and the cell held: 5.05 along b, and from 5.18 to 6.36 in the plane of a and c, with a mean of 5.53. Of the 3.09 that the ions add to the mean, 0.70 comes from the vibration at 344 cm⁻¹ (kinetic energy 67% Li and 30% O), 0.60 from that at 134 cm⁻¹ (87% O and 13% Li) and 0.40 from that at 493 cm⁻¹ (83% Li and 15% O). The polar vibrations' mean frequency, weighted by what each adds and taken over inverse squares, is 253 cm⁻¹.", "Optical vibrations at Γ, without the longitudinal shift, run from 93 to 1474 cm⁻¹, and number 33. The lowest one's kinetic energy is 80% O and 12% C, and the highest one's 72% C and 28% O. With the field that a long polar wave brings, the highest frequency in any direction is 1601 cm⁻¹."]}, "run_times": {"this_calculation": ["Our DFT code, PBEsol DFPT Γ-point phonons, permittivity and Born charges with their ground state (12 atoms, 72 k-points): 21 s on 16 vCPUs (AMD EPYC)."]}}